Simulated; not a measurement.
{"formula": "LaB6", "space_group": "Pm-3m", "property": "the elastic constants, and the bulk, shear and Young's moduli", "method": {"name": "small strains, starting from the crystal as relaxed in BLYP", "program": "our DFT code", "run_in": "BLYP", "as_run": ["Our DFT code strained the relaxed crystal, in BLYP."], "in_general": "The cell is strained slightly along each independent direction, its atoms are relaxed, and the elastic constants are read from the stresses, in the ground state's own method and magnetic order. The moduli are Hill's means for a dense polycrystal at 0 K. They say how a perfect crystal gives at first, and nothing of when it yields or breaks. Our DFT code, VASP or ABINIT gives the forces and stresses, and our own scripts fit the constants to them. Outside our DFT code they also relax the atoms, and they correct VASP's stress for its cutoff."}, "notes": ["Our DFT code strained the relaxed crystal, in BLYP."], "values": {"bulk_modulus_in_GPa": 165, "shear_modulus_in_GPa": 125, "Young's_modulus_in_GPa": 300}, "structure": {"cell": {"a": 4.187}, "sites": [["La", "1a", 0, 0, 0], ["B", "6f", 0.2001, 0.5, 0.5]], "relaxed_in": "BLYP", "starting_structure": "a measured one from the Crystallography Open Database"}, "notes_on_the_results": {"notes": ["Elastic constants in GPa (atoms relaxed under strains of about 2%): C₁₁ = 444, C₁₂ = 25.4, C₄₄ = 87.7.", "A polycrystal, by Hill's mean: bulk modulus 165 GPa, shear modulus 125 GPa, Young's modulus 300 GPa, Poisson's ratio 0.20."]}, "run_times": {"this_calculation": ["Our DFT code, BLYP relaxation in a fixed cell for the elastic constants, 2 runs (7 atoms, 16×16×16 k-mesh, 5 steps): 12 s each on 16 vCPUs (AMD EPYC)."]}}